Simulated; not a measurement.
{"formula": "CsMnAmSe3", "space_group": "Cmcm", "property": "effective masses", "method": {"name": "r²SCAN+rVV10 without spin–orbit coupling or phonons, as the bare bands' conductivity masses, averaged over each edge's carriers at 300 K", "program": "The DFT code and BoltzTraP2 26.3.1", "known_error": "We have no test on magnets or on bands as narrow as its electrons', whose masses depend strongly on the functional, and whose real carriers often hop as small polarons."}, "notes": ["A carrier's mass is the harmonic mean over directions.", "The distance to the next band is the least at one k-point, among the states within 0.1 eV of the edge.", "The masses are averaged over magnetic domains.", "The moments are held in their order, which a real crystal may have lost at 300 K. Another order, even of nearly the same energy, can halve or double a heavy mass.", "Values are capped at 50 mₑ. A heavier mass is only rough, and the interpolation's noise can make it far too light.", "In reality an actinide's 5f bands are much changed by spin–orbit coupling and by correlation, which are left out, so the figures for any edge that is made of them are only a rough guide.", "The remaining notes are on the crystal's structure and ground state.", "Nearly all the compounds of Am from which the hull is built are copies of like elements' compounds, so a missing competing phase is likelier than usual.", "A partly filled 5f shell has several states in r²SCAN, and a calculation can end in one that is up to 0.1 eV per atom above the lowest, with another gap and another ranking of the magnetic orders. In our tests against measurement, r²SCAN bound trivalent americium too weakly, by about 0.8 eV for each Am atom, and tetravalent by 0.4. So it can make americium divalent where it really isn't.", "The ground state's moments on americium are the spins alone, without the orbital moments that spin–orbit coupling brings. In trivalent americium, the usual kind, the orbital moment cancels the spin, so americium may really have no moment.", "r²SCAN puts the filled 5f levels of americium too high and the empty ones too low, so the real gap may be much wider than r²SCAN's.", "r²SCAN+rVV10 can choose the wrong magnetic order, or give one to a crystal that really has none."], "caution": "Some of these results are doubtful; see the notes after them.", "values": {"electron_mass_mₑ": 6.8, "electron_masses_by_direction_mₑ": {"along c": 2.6, "along a": 25, "along b": "over 50"}, "electron_density_of_states_mass_mₑ": 12, "effective_density_of_conduction_states_at_300_K_per_cm3": 1e+21, "distance_to_the_next_conduction_band_of_its_spin_eV": 0.0, "hole_mass_mₑ": 1.6, "hole_masses_by_direction_mₑ": {"along c": 0.6, "along b": 7.3, "along a": 9.8}, "hole_density_of_states_mass_mₑ": 2.6, "effective_density_of_valence_states_at_300_K_per_cm3": 1e+20, "distance_to_the_next_valence_band_of_its_spin_eV": 0.07}, "structure": {"cell": {"a": 4.289, "b": 15.556, "c": 11.255}, "sites": [["Cs", "4c", 0, 0.2604, 0.25], ["Mn", "4c", 0, 0.5387, 0.25], ["Am", "4a", 0, 0, 0], ["Se", "4c", 0, 0.9471, 0.25], ["Se", "8f", 0, 0.3798, 0.5605]], "relaxed_in": "r²SCAN+rVV10", "starting_structure": "a guess, made by putting other elements into another crystal's structure, with its cell estimated from like compounds, by learned potentials and a fit to DFT's volumes"}, "ground_state": {"method": "r²SCAN+rVV10", "program": "dft", "energy_above_hull_meV_per_atom": 19, "magnetic_order": "antiferromagnetic"}, "notes_on_the_results": {"notes": ["Electrons: 2.56 mₑ along c, 25.3 along a and 81 along b, with a harmonic mean of 6.78. Their density-of-states mass, with all bands and valleys, is 11.9 mₑ. At the edge's own wavevector, the next band of its spin lies 0.16 eV higher. Among the states within 0.1 eV of the edge, that vertical distance falls to zero.", "The gap of these bands, 0.24 eV, is well under HSE06's, 1.48, so their edges may be other states than the real ones, or have other shapes.", "The real crystal may be a metal, without these band edges.", "The magnetic cell is twice as large as the crystal's primitive cell. That folds the bands, so the next band can be the same one, brought from another wavevector.", "A check of the slopes at some points suggests that the interpolation makes the electrons about 7% too light.", "The remaining notes are on the crystal's structure and ground state.", "In its magnetic order, a distortion strains the crystal by up to 0.3% and shifts atoms by up to 0.04 Å, which is averaged out in the structure that is given.", "The ground state's band edges weren't searched for again with spin–orbit coupling, so its gap with that may be too wide."]}, "run_times": {"this_property": ["r²SCAN+rVV10 single point with band energies, 7 runs (24 atoms, 144 k-points, spin-polarised): from 8.6 min (bands at 1 k-point) to 19 min (bands at 320 k-points) on 16 vCPUs (Intel Xeon), summing to 95 min.", "BoltzTraP2, band interpolation and Boltzmann transport (24 atoms, 14 bands, 524 irreducible k-points): 10 s on 4 vCPUs (Intel Xeon).", "Together these used 25 vCPU-hours."]}}